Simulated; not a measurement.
{"formula": "Cs3SbS3", "space_group": "P2_13", "property": "relaxed structure and formation energy", "method": {"name": "r²SCAN+rVV10", "program": "dft", "known_error": "On compounds with a large volume per atom in our tests, it missed measured formation enthalpies by 0.06 eV per atom and volumes by 1.7% on average. Its competing phases and elements may have used one too. Put on one zero, their energies agreed within 0.13 meV per atom in nine of ten, but about one magnetic run in fifty ended in another state."}, "notes": ["A learned potential took the relaxation's first steps, and DFT finished it. No distortion of lower symmetry was looked for, except any that an order of spins or orbitals brings, so the crystal may be unstable against one.", "The values with spin–orbit coupling rest on a further run, with no atom moved. All the others leave it out.", "The hull is built from a list of measured and predicted phases of these elements, in the same method. Most of those were relaxed by a learned potential and then loosely by DFT, which in a few left the potential's cell as it was.", "A label such as Cs1 counts that element's sites, in the structure's order.", "The formation energy is relative to bcc Cs, rhombohedral Sb and orthorhombic S₈.", "The gap in r²SCAN+rVV10 is typically 20 to 30% too narrow, by our tests."], "caution": "Some of these results are doubtful; see the notes after them.", "structure": {"cell": {"a": 10.214}, "sites": [["Cs", "4a", 0.0595, 0.0595, 0.0595], ["Cs", "4a", 0.5636, 0.5636, 0.5636], ["Cs", "4a", 0.8197, 0.8197, 0.8197], ["Sb", "4a", 0.279, 0.279, 0.279], ["S", "12b", 0.0515, 0.2582, 0.3467]], "relaxed_in": "r²SCAN+rVV10", "before_relaxation": {"source": "a calculated one from the Materials Project", "space_group": "P2_13", "cell": {"a": 10.379}, "sites": [["Cs", "4a", 0.0582, 0.0582, 0.0582], ["Cs", "4a", 0.5606, 0.5606, 0.5606], ["Cs", "4a", 0.8215, 0.8215, 0.8215], ["Sb", "4a", 0.2757, 0.2757, 0.2757], ["S", "12b", 0.0512, 0.2582, 0.3416]]}}, "values": {"formation_energy_eV_per_atom": -1.193, "energy_above_hull_meV_per_atom": 0, "cohesive_energy_eV_per_atom": 3.24, "band_gap_eV": 2.96, "gap_is_direct": false, "least_direct_gap_eV": 3.01, "density_g_per_cm3": 3.84, "volume_Å3_per_atom": 38.06, "magnetic_order": "none", "formation_energy_with_spin_orbit_eV_per_atom": -1.191, "band_gap_with_spin_orbit_eV": 2.92, "least_direct_gap_with_spin_orbit_eV": 2.96, "dimensions_of_bonding": 3, "is_polar": false, "nearest_neighbours_Å": {"Sb–S": 2.43, "Cs–S": 3.41}, "neighbours": {"Cs1": "6 S (3 at 3.42 and 3 at 3.57 Å)", "Cs2": "6 S (3 at 3.41 and 3 at 3.61 Å)", "Cs3": "6 S (3 at 3.71 and 3 at 3.88 Å) [CsS₆ octahedron, angles 83 to 104°]", "Sb": "3 S at 2.43 Å [SbS₃ trigonal pyramid]", "S": "1 Sb at 2.43 Å and 6 Cs at 3.41 to 3.88 Å"}, "shortest_distances_of_other_pairs_Å": {"Cs–Sb": 3.88}, "lowest_mixture_of_other_formulas": [{"formula": "Cs3SbS4", "space_group": "Pnma", "share_of_atoms": 0.727, "formation_energy_eV_per_atom": -1.135, "structure_is_from": "the Materials Project"}, {"formula": "Cs2S", "space_group": "Pnma", "share_of_atoms": 0.195, "formation_energy_eV_per_atom": -1.279, "structure_is_from": "the Materials Project"}, {"formula": "CsSb2", "space_group": "C2/m", "share_of_atoms": 0.078, "formation_energy_eV_per_atom": -0.45, "structure_is_by_analogy": true}], "energy_above_that_mixture_meV_per_atom": -84}, "notes_on_the_results": {"notes": ["Learned potentials relaxed some other structures of this formula and put them higher, and DFT didn't calculate them, so one may still be lower.", "No moments survive from a start with parallel spins.", "The band gap is indirect, from X to a point near k = (0.44, 0.44, 0.44). The least direct gap lies at a point near k = (0.33, 0, 0). Here k is in the reciprocal axes of the conventional cell."]}, "run_times": {"relaxation_and_ground_state": ["The learned potential PET-MAD, first guess at the structure, which DFT may not use (28 atoms): 17 s on 4 vCPUs (Intel Xeon).", "r²SCAN+rVV10 single point (28 atoms, 3×3×3 k-mesh, spin-polarised): 23 s on 16 vCPUs (AMD EPYC).", "r²SCAN+rVV10 single point (28 atoms, 2×2×2 k-mesh): 17 s on 4 vCPUs (AMD EPYC).", "r²SCAN+rVV10 relaxation, 2 runs (28 atoms): 20 s (54 k-points, 2 steps) and 31 s (3×3×3 k-mesh, 7 steps) on 16 vCPUs (AMD EPYC).", "r²SCAN+rVV10 single point with band energies, 3 runs (28 atoms, 3×3×3 k-mesh): from 24 s (bands at 14 k-points) to 32 s (bands at 19 k-points) on 16 vCPUs (AMD EPYC), summing to 85 s.", "r²SCAN+rVV10+SOC single point with band energies, 2 runs (28 atoms, 2×2×2 k-mesh, bands at 12 k-points): 50 to 67 s each on 16 vCPUs (AMD EPYC).", "Together these used 76 vCPU-minutes."]}}